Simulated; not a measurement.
{"formula": "Ba5HfN4F2", "space_group": "Amm2", "property": "spin–orbit splittings at the band edges", "method": {"name": "r²SCAN with spin–orbit coupling", "program": "dft", "known_error": "In our tests on 11 semiconductors with no atom heavier than tellurium, r²SCAN's split-off energies were typically 5% under the measured ones (in Carrier and Wei, arXiv:cond-mat/0403409), while its gaps are usually too narrow, and its spin splittings have had only one test against measurement (Sakano et al., arXiv:1205.3005)."}, "notes": ["The bands, and so the gap, were made self-consistent with spin–orbit coupling, with no atom moved.", "Coordinates of k are in the reciprocal axes of the conventional cell.", "The remaining notes are on the crystal's structure and ground state.", "The gap in r²SCAN is typically 20 to 30% too narrow, by our tests."], "values": {"r²SCAN_gap_without_the_coupling_eV": 1.21, "r²SCAN_gap_with_the_coupling_eV": 1.2, "valence_top_at": "near k = (0.42, 0, 0)", "conduction_bottom_at": "Γ", "valence_spin_splitting_meV": 6, "valence_spin_splitting_coefficient_α_eV_Å": "under 0.05", "conduction_spin_splitting_meV": 0, "conduction_spin_splitting_coefficient_α_eV_Å": "under 0.05"}, "structure": {"cell": {"a": 7.793, "b": 10.548, "c": 6.421}, "sites": [["Ba", "2a", 0, 0, 0], ["Ba", "8f", 0.2791, 0.1803, 0.4905], ["Hf", "2b", 0.5, 0, 0.0134], ["N", "4c", 0.2825, 0, 0.2024], ["N", "4e", 0.5, 0.1596, 0.8236], ["F", "4d", 0, 0.2124, 0.7636]], "relaxed_in": "r²SCAN", "starting_structure": "a calculated one from the Alexandria database"}, "ground_state": {"method": "r²SCAN", "program": "dft", "energy_above_hull_meV_per_atom": 36, "magnetic_order": "none"}, "notes_on_the_results": {"notes": ["Without the coupling, neither edge is a threefold level that lies clear of the other bands, so no split-off energy is given.", "Spins at the valence edge: the band's two branches lie 5.6 meV apart. The edge lies 0.067 Å⁻¹ from the zone-boundary point k = (0.5, 0, 0), where time reversal makes them meet, and 1.6 meV higher than the band there. Near that point they have no splitting that is linear in k, or one with a coefficient under 0.05 eV Å. The fit gives about 0.043, which is too small to be resolved here.", "Spins at the conduction edge: the band's two branches lie within 1 meV of each other. Near Γ they have no splitting that is linear in k, or one with a coefficient under 0.05 eV Å. The fit gives about 0.018, which is too small to be resolved here."]}, "run_times": {"this_property": ["r²SCAN+SOC single point with band energies (12 atoms, 45 k-points, with a search for the band edges over many further k-points): 74 s on 16 vCPUs (AMD EPYC)."]}}